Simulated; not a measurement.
{"defect": "a vacancy of O", "passivant": "2 F", "place": "0.5 Å into the amorphous SiO₂ from interface 2, the first interface of SiO₂ with HfO₂", "stack": "Al-doped HfO₂/SiO₂ on Si(001)", "series": ["the passivants of one O vacancy (at O267, a vacancy of O) in a stack of Al-doped HfO₂/SiO₂ on Si(001), by the passivant"], "model": "The clean cell has 290 atoms and is 10.9 × 10.9 Å in the plane. It repeats 16 Å of Si, 6 Å of amorphous SiO₂, 11 Å of amorphous HfO₂ and 5 Å of amorphous SiO₂, with no vacuum. The cell is a periodic stack of 16 Å of Si(001), at its own r²SCAN lattice in the plane, and 11 Å of amorphous HfO₂, of about 9.2 g/cm³, with 6 Å of amorphous SiO₂ between them on each side. Two Al atoms (1.7×10¹⁴ cm⁻²) lie at each interface of the SiO₂ with the HfO₂, as a dipole layer. The channel's two faces have 24 Si–O and 4 Si–H bonds, and 2 Si–Si between their own atoms. The film has just enough oxygen to close every shell. The learned potentials NEP89 and PET-MAD melted the film and cooled it over about 160 ps, with restraints that kept the faces' chosen bonds, the layers and a small dipole, and kept it from crystallising. It was chosen from several such quenches for a clean gap and a weak field in the channel, in r²SCAN. r²SCAN made and undid 24 defects in it, to let it settle, and relaxed its atoms and its period. A real interface has many local structures, and this is only one model.", "method": "Plane-wave PAW DFT in our DFT code, with waves that fade out about a cutoff of 510 eV and end at 561, the one k-point (¼, ¼, ¼) and 0.01 eV of Gaussian smearing. The meta-GGA r²SCAN and the screened hybrid HSE06 each relaxed all the atoms, at a fixed lattice. The learned potential PET-MAD, which knows no charge, relaxed 48 starts of the bare defect and 54 with the passivant, and proposed their forms. Rough neutral single points, and then the relaxed states' orbitals, suggested which charges could be stable with the Fermi level between about -1.6 and 2.7 eV on HSE06's scale below. No charge past ±4 was tried, nor past ±2 in a cell that differs from the clean one only by an O atom or an added H. r²SCAN relaxed the likeliest forms, and any that were built by rule, with the charge +2, +1 or 0 when bare and 0 with the passivant. In each charge that the bare defect or the passivated one held, it also relaxed any new form among the lowest two that another learned potential found from those forms and 32 or more distortions. For the bare and the passivated defect that search had two rounds, whose starts and forms are counted together, repeats included. The second had more and other distortions, and handed up to twice as many forms to r²SCAN. HSE06 relaxed the lowest of them, and further starts. Each charge's lowest state was then solved again with a free spin and a search for lower electronic states. A charge counts only if it stays at the defect, and its periodic images are removed by this study's own solution of Komsa and Pasquarello's model for layered dielectrics. The single points are only of the charges that HSE06 holds. So small a cell can't show a shallow level. A layer's band edges are calculated apart, in the same functional on a k-mesh, and lined up by the potential at its inner atoms. They are the bulk material's, and lack a thin layer's confinement, though a monolayer's are those of the lone sheet. A crystal's have r²SCAN's shift from spin–orbit coupling, which nothing else has, and a glass's lie in the tails of its bands. No energy has vibrations or temperature.", "known_errors": "Against 10 measured activation energies of H₂'s reaction with dangling bonds and of the H's loss, with zero-point terms, HSE06 was 0.35 eV off on average (16% of their size). That missed our marks, but beat predicting no change between like cases. The others' mean misses were: HISS 0.36 eV (17%), r²SCAN 0.39 eV (18%). At the Si and Ge of a channel, its barriers counted from H₂ in the gas were on average 0.33 eV too low (21%), and its energies to free an H atom 0.48 eV too high (18%). Some of the measured barriers count from H₂ dissolved in the oxide, which could move that first error by 0.1 eV (6%) either way. Those are all in Si, SiGe, SiC or SiO₂, and no other material's, passivant's or step's energy was checked. r²SCAN's anharmonic X–H stretches were on average 2.6% from 12 measured ones, some of them on free surfaces. That failed our check, as it did no better between like cases than predicting no change. Against 10 measured levels of dangling bonds at Si and SiC under SiO₂, HSE06 was 0.58 eV off on average (28% of the gap). That failed our check, as it did no better between like cases than predicting no change. On Si its +1/0 levels were on average 0.31 eV too low (28%), and its 0/−1 levels 0.13 eV too high (12%). On SiC those of a C adatom over a second-layer C, which may not be the measured centre, were 2.01 eV too high (62%). Against 46 measured levels of main-group defects in bulk crystals, placed in the middle of such stacks' channels, HSE06 gave a value for 43, and was 0.13 eV off on average (7% of the gap). That missed our marks, but beat predicting no change between like cases. Against 24 measured levels of transition metals placed likewise, HSE06 was 0.18 eV off on average (13% of the gap). That passed our check. Against 9 measured levels in insulators, which are less surely assigned, HSE06 gave a value for 7, and was 0.54 eV off on average (8% of the insulator's calculated gap), mostly too low. That missed our marks, but beat predicting no change between like cases. Against 36 measured valence offsets at insulators, HSE06 was 0.73 eV off on average (36% of their size), mostly too low. That missed our marks, but beat predicting no change between like cases. HSE06's isotropic hyperfine couplings were a median of 22% from 9 measured ones. That missed our marks, but beat predicting no change between like cases. A 4×4 k-mesh moved r²SCAN's formation energies of seven defects by up to 0.03 eV (about 1%) in a stack on Si that is 12 Å wide, and a Si vacancy's by 0.18 eV (about 5%) in one of 11 Å. The search for forms had one round unless the method says two, and it can miss a lower one, above all in a glass. After one round, a harder search put some charge over 0.1 eV lower in r²SCAN in 18 of 70 random defects, by 0.55 eV on average (19% of those formation energies) and up to 1.3. After two, a third round did so in 8 of 50 others, by 0.47 eV on average (23% of those formation energies) and up to 1.0. A state with fewer than two unpaired electrons had our DFT code's light search for lower electronic states, and its standard one lowered none of 180 such states. In 139 defects, VASP's r²SCAN levels on the same structures differed by 0.02 eV on average (0.8% of the first layer's HSE06 gap). In 73 cases drawn at random, a wider search from another seed found a passivated form over 0.1 eV lower in r²SCAN for 21, by up to 3.44 eV (74% of its binding energy). In 69 cases, VASP's r²SCAN binding energy on the same structures differed by 0.03 eV on average (0.5%).", "notes": ["The lone interstitial: In HSE06's charge −1 it brings the new bonds Si120–F291, Hf151–O281 and Hf192–F291.", "Bare: In HSE06 these atoms have left their sites in the clean stack, by up to 1.5 Å: in charge +2 and +1, O258. The energies and levels of such a charge include that rearrangement.", "Bare: In charge +1 the atoms ended in different forms in HSE06 and r²SCAN, so part of their difference is one of structure.", "Bare: In HSE06's charge +2 and +1 the stack has rebonded well beyond the defect, and an atom over 5 Å away has moved by over 1 Å. Its energy and levels include that rearrangement.", "Bare: The defect may have further levels in its own layer's wider gap, since a charge whose orbital lies in the bands of Si can't be kept on it here.", "Bare: At a level outside the gap of Si, one of the two charges would in time give its carrier to those bands. It stays at the defect here, since this thin cell's gap is wider or its own atoms hold it.", "With the passivant: No other charge was run, as no form had an orbital at the defect that could take one in that range. This cell can't show a shallow level.", "With the passivant: The defect may have further levels in its own layer's wider gap, since a charge whose orbital lies in the bands of Si can't be kept on it here."], "conventions": "Edges, levels and orbitals count from each functional's own valence edge of Si, where that layer comes nearest to the bare defect, though a lone interstitial inside that layer counts from the edge at its own place. A built-in field makes that edge vary with depth, which moves any energy that changes the charge. A binding energy is what it takes to remove the passivant, and a reaction energy is negative where passivation gives energy off. An energy at an edge or at mid-gap has the Fermi level there in Si, and each defect in its lowest held charge. Atoms keep their numbers in the clean stack, added ones follow those, and z runs across the layers. Each near atom is at its periodic image nearest the defect, so a bond may cross the cell's edge. An IAO charge is an atom's charge in our DFT code's intrinsic atomic orbitals.", "band_edges_eV": {"HSE06": {"Si": {"valence": 0.0, "conduction": 1.13}, "amorphous SiO₂": {"valence": -3.63, "conduction": 3.84}, "amorphous HfO₂": {"valence": -3.37, "conduction": 2.18}}, "HISS": {"Si": {"valence": 0.0, "conduction": 1.41}, "amorphous SiO₂": {"valence": -4.13, "conduction": 4.41}, "amorphous HfO₂": {"valence": -3.79, "conduction": 2.56}}, "TASK": {"Si": {"valence": 0.0, "conduction": 1.0}, "amorphous SiO₂": {"valence": -3.38, "conduction": 5.11}, "amorphous HfO₂": {"valence": -3.12, "conduction": 2.2}}, "r²SCAN": {"Si": {"valence": 0.0, "conduction": 0.76}, "amorphous SiO₂": {"valence": -3.08, "conduction": 3.28}, "amorphous HfO₂": {"valence": -2.79, "conduction": 1.66}}, "G₀W₀ from HSE06, in the bulk crystal, on HSE06's scale, with no like correction to the defect's levels": {"known_error": "G₀W₀'s edges aren't shown to be better than the hybrids'. It has no vertex terms or vibrations, its gap of Si is 1.41 eV, or 26% over the 1.12 measured at room temperature, and a start from r²SCAN made seven crystals' gaps 6 to 15% narrower.", "Si": {"valence": -0.55, "conduction": 0.86}}}, "binding_energy_eV": {"against 2 free F atoms": {"with both in charge 0": {"HSE06": 10.01, "HISS": 10.32, "r²SCAN": 10.5}, "at the valence edge": {"HSE06": 10.01, "HISS": 10.32, "r²SCAN": 10.5}, "at mid-gap": {"HSE06": 10.01, "HISS": 10.32, "r²SCAN": 10.5}, "at the conduction edge": {"HSE06": 10.01, "HISS": 10.32, "r²SCAN": 10.5}}, "against 2 separate atoms of interstitial F, as found at one place 1.5 Å into the amorphous SiO₂": {"at the valence edge, where HSE06 gives that the charge −1": {"HSE06": 2.96, "r²SCAN": 2.43}, "at mid-gap, where HSE06 gives that the charge −1": {"HSE06": 1.83, "r²SCAN": 1.67}, "at the conduction edge, where HSE06 gives that the charge −1": {"HSE06": 0.71, "r²SCAN": 0.91}}}, "reaction_energy_at_mid-gap_eV": {"exchanging atoms with F₂ molecules": {"HSE06": -8.46, "HISS": -9.02, "r²SCAN": -8.79}, "from 2 HF, giving off H₂": {"HSE06": -2.65, "HISS": -2.94, "r²SCAN": -3.15}}, "effect on the gap of Si": {"bare, it is neutral across the gap; with the passivant, it is neutral across the gap": ["HSE06", "HISS", "r²SCAN"]}, "lowest_held_charges_as_the_Fermi_level_rises_through_that_gap": {"bare": {"HSE06": ["0"], "HISS": ["0"], "TASK": ["0"], "r²SCAN": ["0"]}, "passivated": {"HSE06": ["0"], "HISS": ["0"], "r²SCAN": ["0"]}}, "charge_transition_levels_eV": {"bare": {"+1/0, which are never the lowest together in HSE06": {"r²SCAN": -2.2}}, "passivated": "No deep level was found."}, "agreement_of_the_functionals": {"spread_of_the_binding_energy_at_mid-gap": "0.49 eV, or 5% of HSE06's binding energy", "all_give_the_reaction_with_the_elements_one_sign": true, "all_give_one_effect_on_the_gap": true}, "bare_at_mid-gap_in_HSE06": [{"charge": "0", "net_spin_moment_mu_B": 0, "atoms": [{"atom": "Si211", "bonds_angstrom": {"O167": 1.634, "O152": 1.642, "O284": 1.681, "Si120": 2.399}, "bond_angles_degrees": [105.1, 105.6, 109.1, 110.2, 112.7, 113.9], "iao_charge": 1.35, "iao_charge_in_the_clean_stack": 1.82}, {"atom": "Si120", "bonds_angstrom": {"O254": 1.599, "O134": 1.65, "O281": 1.661, "Si211": 2.399}, "bond_angles_degrees": [103.6, 107.3, 109.6, 110.4, 111.9, 113.6], "iao_charge": 1.38, "iao_charge_in_the_clean_stack": 1.8}, {"atom": "O124", "bonds_angstrom": {"Hf151": 2.046, "Hf197": 2.165, "Hf218": 2.204}, "bond_angles_degrees": [112.3, 117.9, 120.5], "iao_charge": -0.81, "iao_charge_in_the_clean_stack": -0.84}, {"atom": "Al198", "bonds_angstrom": {"O254": 1.702, "O139": 1.768, "O140": 1.768, "O174": 1.817}, "bond_angles_degrees": [99.2, 107.8, 108.8, 110.8, 113.0, 116.3], "iao_charge": 1.24, "iao_charge_in_the_clean_stack": 1.23}, {"atom": "Hf151", "bonds_angstrom": {"O225": 2.031, "O124": 2.046, "O119": 2.088, "O285": 2.093, "O175": 2.149, "O281": 2.508}, "iao_charge": 1.62, "iao_charge_in_the_clean_stack": 1.63}, {"atom": "O247", "bonds_angstrom": {"Hf218": 1.999, "Hf204": 2.086, "Hf238": 2.164}, "bond_angles_degrees": [104.0, 106.9, 148.5], "iao_charge": -0.75, "iao_charge_in_the_clean_stack": -0.8}, {"atom": "Hf213", "bonds_angstrom": {"O193": 1.916, "O170": 1.929, "O269": 1.939, "O174": 2.003}, "bond_angles_degrees": [87.3, 97.5, 104.2, 110.8, 117.4, 127.9], "iao_charge": 1.62, "iao_charge_in_the_clean_stack": 1.64}, {"atom": "O254", "bonds_angstrom": {"Si120": 1.599, "Al198": 1.702}, "bond_angles_degrees": [163.9], "iao_charge": -0.95, "iao_charge_in_the_clean_stack": -0.91}], "distances_across_the_defect_angstrom": {"Si211–Si120": 2.4}, "new_bonds_angstrom": {"Si120–Si211": 2.4, "O139–Hf173": 2.69, "Hf151–O281": 2.51, "O152–Hf188": 2.79}, "broken_bonds_angstrom": {"O124–Al198": 2.59, "Hf151–O247": 3.25, "Hf213–O254": 3.7}, "largest_move_of_a_host_atom_angstrom": {"within 5 Å": 1.3, "beyond": 0.52}, "localised_orbitals": [{"eV": -3.2, "spin": "both", "filling": 1.0, "largest_shares": {"Si211": 0.21, "Si120": 0.19, "O281": 0.1, "O254": 0.1}}], "included_correction_for_periodic_images_eV": -0.01}], "passivated_in_HSE06": [{"charge": "0", "net_spin_moment_mu_B": 0, "atoms": [{"atom": "F291", "bonds_angstrom": {"Si120": 1.649, "Hf213": 2.627}, "bond_angles_degrees": [89.8], "iao_charge": -0.54}, {"atom": "F292", "bonds_angstrom": {"Si211": 1.586}, "iao_charge": -0.53}, {"atom": "Si211", "bonds_angstrom": {"F292": 1.586, "O152": 1.602, "O167": 1.612, "O284": 1.634}, "bond_angles_degrees": [102.7, 108.8, 109.1, 110.8, 111.3, 113.5], "iao_charge": 1.88, "iao_charge_in_the_clean_stack": 1.82}, {"atom": "Si120", "bonds_angstrom": {"O281": 1.568, "O134": 1.598, "O254": 1.617, "F291": 1.649}, "bond_angles_degrees": [95.2, 105.0, 108.0, 110.2, 115.6, 120.5], "iao_charge": 1.82, "iao_charge_in_the_clean_stack": 1.8}], "distances_across_the_defect_angstrom": {"Si211–Si120": 4.1}, "new_bonds_angstrom": {"Si120–F291": 1.65, "Si211–F292": 1.59, "Hf213–F291": 2.63}, "largest_move_of_a_host_atom_angstrom": {"within 5 Å": 0.95, "beyond": 0.19}, "included_correction_for_periodic_images_eV": 0.0, "near_atoms_angstrom": {"Si120": [1.06, 0.73, -0.33], "O281": [1.29, -0.8, -0.08], "F292": [-1.39, 0.04], "O254": [0.06, 1.58, 0.62], "O134": [0.76, 1.15, -1.85], "Al198": [-1.16, 1.67, 1.96], "F291": [2.43, 1.47, 0.2], "Si211": [-1.91, -2.07, -0.66], "O124": [0.01, 0.37, 3.04], "O167": [-1.39, -2.16, -2.18], "O152": [-1.5, -3.33, 0.23], "Si138": [0.97, 2.71, -2.3], "Hf213": [1.02, 3.57, 0.91], "O285": [3.21, -1.23, 1.76], "O170": [1.43, 3.53, -1.0], "O284": [-3.53, -1.86], "O175": [3.14, 0.98, 2.83], "O177": [4.97, 0.44, -0.18], "Hf261": [4.75, 0.17, 1.79], "O176": [4.29, 1.93, -2.24], "Si122": [-5.35, 1.35, -1.4]}}], "higher_forms_with_the_passivant": {"charge 0": {"HSE06": [{"eV_higher": 0.05, "net_spin_moment_mu_B": 0, "new_bonds_angstrom": {"Si120–F292": 1.59, "O139–Hf173": 2.4, "Si211–F291": 1.6}, "broken_bonds_angstrom": {"Hf173–O195": 3.26}}], "r²SCAN": [{"eV_higher": 0.05, "net_spin_moment_mu_B": 0, "new_bonds_angstrom": {"Si120–F292": 1.59, "O139–Hf173": 2.41, "Hf151–O247": 2.41, "Si211–F291": 1.6}, "broken_bonds_angstrom": {"Hf151–O281": 3.61, "Hf173–O195": 3.25}}]}}, "run_times": ["r²SCAN relaxation in our DFT code (290 atoms): 184 s on 16 vCPUs (AMD EPYC).", "search of the defect's forms with the learned potential PET-MAD, 6 runs (289 to 291 atoms): 323 to 507 s each on 16 vCPUs (AMD EPYC, Intel Xeon).", "r²SCAN single point with a search for lower states in our DFT code (290 atoms): 177 s on 32 vCPUs (AMD EPYC).", "r²SCAN rough single points on the proposed forms in our DFT code, 17 runs (289 to 291 atoms): 71 to 288 s each on 16 vCPUs (AMD EPYC 9755, Intel Xeon 6975P-C).", "r²SCAN relaxation in our DFT code, 35 runs (289 to 291 atoms): 16 to 34 s each on one H100.", "relaxations with a learned potential, and not DFT, 7 runs (289 to 291 atoms): 8 to 26 s each on one shared H100.", "r²SCAN single point with a search for lower states in our DFT code, 4 runs (289 to 291 atoms): 20 to 27 s each on one H100.", "HSE06 relaxation in our DFT code (290 atoms): 755 s on 32 vCPUs (AMD EPYC).", "HSE06 single point with a search for lower states in our DFT code (290 atoms): 77 s on one H200.", "HSE06 relaxation in our DFT code, 6 runs (289 to 291 atoms): 30 to 76 s each on one H100.", "HSE06 single point with a search for lower states in our DFT code, 5 runs (289 to 291 atoms): 74 to 91 s each on one H100.", "HISS single point with a search for lower states in our DFT code, 4 runs (289 to 291 atoms): 79 to 96 s each on one H100.", "HISS single point with a search for lower states in our DFT code (290 atoms): 97 s on one H200.", "TASK single point with a search for lower states in our DFT code, 3 runs (289 atoms): 21 to 22 s each on one H100.", "TASK single point with a search for lower states in our DFT code (290 atoms): 187 s on 32 vCPUs (AMD EPYC)."]}